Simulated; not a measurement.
{"formula": "Ti2W7", "space_group": "P-3m1", "property": "relaxed structure and formation energy", "method": {"name": "r²SCAN", "program": "our DFT code", "known_error": "On alloys and other crystals with few anions or none in our tests, it missed measured formation enthalpies by 0.05 eV per atom and volumes by 1.5% on average. Its competing phases and elements may have used any of our builds. Put on one zero, their energies agreed within 0.13 meV per atom in nine of ten, but about one magnetic run in fifty ended in another state."}, "notes": ["A learned potential took the relaxation's first steps, and DFT finished it. No distortion of lower symmetry was looked for, except any that an order of spins or orbitals brings, so the crystal may be unstable against one.", "The values with spin–orbit coupling rest on a further run, with no atom moved. All the others leave it out. In our tests on six compounds, our DFT code and VASP differed by 0.01 eV per atom on average in the coupling's effect on the formation energy.", "The hull is built from a list of measured and predicted phases of these elements, in the same method. Most of those were relaxed by a learned potential and then loosely by DFT, which in a few left the potential's cell as it was.", "In our tests the cohesive energies of 22 transition metals missed by 0.4 eV per atom on average, and a compound carries its elements' errors in proportion.", "The states at the Fermi level are averaged over about 0.1 eV.", "A label such as W1 counts that element's sites, in the structure's order.", "The formation energy is relative to ω-Ti (lower in r²SCAN than its usual form) and bcc W.", "Our list of phases has no other structure of this formula, so none was compared."], "structure": {"cell": {"a": 4.478, "c": 8.189}, "sites": [["Ti", "2d", "1/3", "2/3", 0.2207], ["W", "1a", 0, 0, 0], ["W", "2c", 0, 0, 0.3357], ["W", "2d", "1/3", "2/3", 0.5617], ["W", "2d", "1/3", "2/3", 0.8873]], "relaxed_in": "r²SCAN", "before_relaxation": {"source": "a guess, made by putting other elements into another crystal's structure, and relaxing or resizing it with learned potentials", "space_group": "P-3m1", "cell": {"a": 4.486, "c": 8.232}, "sites": [["Ti", "2d", "1/3", "2/3", 0.2212], ["W", "1a", 0, 0, 0], ["W", "2c", 0, 0, 0.3356], ["W", "2d", "1/3", "2/3", 0.5616], ["W", "2d", "1/3", "2/3", 0.8883]]}}, "values": {"formation_energy_eV_per_atom": -0.067, "energy_above_hull_meV_per_atom": 16, "cohesive_energy_eV_per_atom": 7.3, "band_gap_eV": 0.0, "states_at_fermi_level_per_eV_per_atom": 0.71, "unenhanced_sommerfeld_coefficient_mJ_per_K2_per_mol_of_atoms": 1.66, "density_g_per_cm3": 16.15, "volume_Å3_per_atom": 15.8, "magnetic_order": "none", "formation_energy_with_spin_orbit_eV_per_atom": -0.054, "band_gap_with_spin_orbit_eV": 0.0, "states_at_fermi_level_with_spin_orbit_per_eV_per_atom": 0.71, "dimensions_of_bonding": 3, "is_polar": false, "nearest_neighbours_Å": {"W–W": 2.67, "Ti–W": 2.73}, "neighbours": {"Ti": "14 W (8 at 2.73 to 2.79 and 6 at 3.14 to 3.15 Å)", "W1": "8 W at 2.75 Å and 6 Ti at 3.15 Å", "W2": "11 W (5 at 2.69 to 2.75 and 6 at 3.17 to 3.18 Å) and 3 Ti at 2.75 Å", "W3": "10 W (7 at 2.67 to 2.78 and 3 at 3.18 Å) and 4 Ti (1 at 2.79 and 3 at 3.14 Å)", "W4": "10 W (4 at 2.67 to 2.75 and 6 at 3.17 to 3.18 Å) and 4 Ti at 2.73 Å"}, "lowest_mixture_of_other_formulas": [{"formula": "TiW4", "space_group": "R-3m", "share_of_atoms": 0.972, "formation_energy_eV_per_atom": -0.085, "structure_is_from": "our own calculations"}, {"formula": "Ti", "share_of_atoms": 0.028}], "energy_above_that_mixture_meV_per_atom": 16}, "notes_on_the_results": {"notes": ["The relaxed crystal is itself among the listed phases, one built by analogy with a form of Ti₂W₃Mo₄.", "No lower state came from starting with parallel or opposed spins."]}, "run_times": {"relaxation_and_ground_state": ["The learned potential PET-MAD, first guess at the structure, which DFT may not use (9 atoms): 13 s on 4 vCPUs (AMD EPYC).", "Our DFT code, r²SCAN single point, 7 runs (9 atoms): from 7 s (288 k-points, light settings) to 20 s (288 k-points, spin-polarised, light settings) on 4 vCPUs (AMD EPYC), summing to 92 s.", "Our DFT code, r²SCAN single point, 4 runs (18 atoms, 144 k-points, spin-polarised, light settings): 10 to 18 s each on 16 vCPUs (AMD EPYC), summing to 57 s.", "Our DFT code, r²SCAN relaxation, 2 runs (9 atoms): 9 s (375 k-points, 6 steps) and 13 s (726 k-points, 5 steps) on 16 vCPUs (AMD EPYC).", "Our DFT code, r²SCAN single point with band energies (9 atoms, 375 k-points, bands at 208 k-points): 11 s on 16 vCPUs (AMD EPYC).", "Our DFT code, r²SCAN single point with density of states (9 atoms, 196 k-points, 1,568-point k-mesh for the density of states): 8 s on 16 vCPUs (AMD EPYC).", "Our DFT code, r²SCAN+SOC single point with density of states (9 atoms, 196 k-points, 1,568-point k-mesh for the density of states): 25 s on 16 vCPUs (AMD EPYC).", "Together these used 40 vCPU-minutes."]}}